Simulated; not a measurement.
{"formula": "Tl3Sc3US8", "space_group": "R-3m", "property": "magnetic ordering temperature, exchange couplings and magnons", "method": {"name": "r²SCAN+rVV10 fit to collinear orders' energies, with a classical Monte Carlo", "program": "The DFT code and UppASD 6.0.2", "known_error": "Our tests had too few crystals with such spins to give its error."}, "notes": ["These values belong to the calculated collinear order, which may well not be the real one, and another order would have others.", "The couplings are from the energies of collinear orders, with the relaxed crystal held. 6 runs were made, in cells of up to 30 atoms. The k-meshes have 30 to 36 points. The order's distortion, which is averaged out of the structure, is left out of these runs too. It lowers the calculated order, so the model can understate that order's stability and its ordering temperature.", "The Curie–Weiss temperature is much rougher than an ordering temperature, and can have the wrong sign where couplings compete.", "With the same couplings, quantum spins S would have mean-field and Curie–Weiss temperatures (S + 1)/S times as large as these classical ones.", "The remaining notes are on the crystal's structure and ground state.", "A partly filled 5f shell has several states in r²SCAN, and a calculation can end in one that is up to 0.1 eV per atom above the lowest, with another gap and another ranking of the magnetic orders.", "The ground state's moments on uranium are the spins alone, without the orbital moments that spin–orbit coupling brings. The real moments on uranium, and their order, may be quite different, or they may vanish.", "r²SCAN puts the filled 5f levels of uranium too high and the empty ones too low, so the real gap may be much wider than r²SCAN's.", "With spin–orbit coupling a gap in r²SCAN+rVV10 is usually too narrow, so it needn't be nearer the real one than the gap without.", "r²SCAN+rVV10 can choose the wrong magnetic order, or give one to a crystal that really has none."], "caution": "Some of these results are doubtful; see the notes after them.", "structure": {"cell": {"a": 7.622, "c": 22.328}, "sites": [["Tl", "9d", 0.5, 0, 0.5], ["Sc", "9e", 0.5, 0, 0], ["U", "3a", 0, 0, 0], ["S", "6c", 0, 0, 0.2705], ["S", "18h", 0.1609, 0.8391, 0.6022]], "relaxed_in": "r²SCAN+rVV10", "starting_structure": "a calculated one from the Alexandria database"}, "values": {"neel_temperature_K": null}, "ground_state": {"method": "r²SCAN+rVV10", "program": "dft", "energy_above_hull_meV_per_atom": 28, "magnetic_order": "antiferromagnetic"}, "notes_on_the_results": {"notes": ["Because of the f moments of U, none of the figures below is given as a value.", "They are fitted to E = −Σ J e·e over pairs of unit vectors, so a positive J favours parallel spins. There are 2 couplings, out to 8.6 Å, which take in those of longer bonds. Of the couplings, 1 is too small to tell from none, and taken as none. The fit misses the energies by 0.02 meV per spin, where those energies span 65 meV per spin. The spins are U 2.0 μB, by the orders' net moments. Spin–orbit coupling is left out, and the functional describes the f moments of U badly, so what follows may be far from the truth. One of the orders lies 65 meV per spin below the calculated order.", "The chief couplings in meV, each with the first atom's number of such neighbours and how their spins lie: U–U +16.3 (6 at 7.62 Å, 67% opposed).", "All of one atom's couplings add up to: U −32.6 meV. In such a sum each counts as positive where it favours this order. In the model, parallel spins lie 65 meV per spin below this order, with the structure held.", "Cooled in UppASD, the model ends in a spiral or canted state, 65 meV per spin below this order. In that state the U–U pairs at 7.62 Å that are opposed in this order have a mean cosine of +1.00.", "In a classical Monte Carlo (UppASD) the cooled state orders at 177 K, against 379 K in mean field. That state isn't the collinear order that was calculated. In one direction its order has next to no stiffness, since its layers or chains are hardly coupled or since couplings cancel, and a lone layer or chain of such spins never quite orders. So the Monte Carlo's figure is only an estimate: the temperature at which the order spreads across the finite sample that was simulated, or across one of its layers. Whether and where the real crystal orders would depend on its anisotropy and on quantum fluctuations, which are left out. The Curie–Weiss temperature is +379 K for these classical spins.", "The remaining notes are on the crystal's structure and ground state.", "A distortion to a lower symmetry strains the crystal by up to 0.3%, which is averaged out in the structure that is given.", "The ground state's band edges weren't searched for again with spin–orbit coupling, so its gap with that may be too wide."]}, "run_times": {"this_property": ["r²SCAN+rVV10 single point, 6 runs (30 atoms, spin-polarised): from 19 s (32 k-points) to 87 s (36 k-points) on 16 vCPUs (Intel Xeon), summing to 6.2 min.", "UppASD, classical Heisenberg Monte Carlo temperature scan with the model's ground state (2 spins and 6 couplings per cell, supercells of some thousands of spins): 39 s on 16 vCPUs (AMD EPYC).", "Together these used 1.8 vCPU-hours."]}}